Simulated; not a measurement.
{"formula": "Ba6Mn5O16", "space_group": "Cmce", "property": "magnetic ordering temperature, exchange couplings and magnons", "method": {"name": "r²SCAN linear response, with a classical Monte Carlo", "program": "The DFT code and UppASD 6.0.2"}, "notes": ["The spins are turned slightly, with all the electrons free to relax, and the energy is mapped on E = −Σ J e·e over pairs of unit vectors, so a positive J favours parallel spins.", "The magnons are from linear spin-wave theory without anisotropy.", "The response leaves out the U with which the crystal was relaxed.", "The Curie–Weiss temperature is much rougher than an ordering temperature, and can have the wrong sign where couplings compete.", "A coupling's neighbours are the number of such pairs that an atom of its first site has, on average.", "With the same couplings, quantum spins S would have mean-field and Curie–Weiss temperatures (S + 1)/S times as large as these classical ones.", "An element's sites are numbered as they come in the structure.", "The remaining notes are on the crystal's structure and ground state.", "In our tests on oxides, the gap in r²SCAN with a U missed measured ones by 0.5 eV on average, and was about as often too wide as too narrow.", "r²SCAN+U can choose the wrong magnetic order, or give one to a crystal that really has none."], "caution": "Some of these results are doubtful; see the notes after them.", "values": {"neel_temperature_K": null, "mean_field_temperature_K": 324, "curie_weiss_temperature_K": -279, "model_keeps_the_order": true, "magnon_bandwidth_meV": 55, "fastest_magnon_speed_km_per_s": 12, "slowest_magnon_speed_km_per_s": 3.6, "mean_spins_with_what_they_induce_μB": {"Mn1": 2.85, "Mn2": 2.9, "Mn3": 2.91}, "chief_couplings": [{"pair": "Mn1–Mn2", "distance_Å": 2.45, "neighbours": 2, "spins": "opposed", "J_meV": -56.2}, {"pair": "Mn2–Mn3", "distance_Å": 2.53, "neighbours": 1, "spins": "opposed", "J_meV": -19.3}, {"pair": "Mn2–Mn3", "distance_Å": 5.49, "neighbours": 2, "spins": "parallel", "J_meV": -0.8}, {"pair": "Mn3–Mn3", "distance_Å": 3.78, "neighbours": 2, "spins": "opposed", "J_meV": -14.2}, {"pair": "Mn2–Mn2", "distance_Å": 4.9, "neighbours": 1, "spins": "parallel", "J_meV": 1.8}, {"pair": "Mn1–Mn3", "distance_Å": 4.98, "neighbours": 2, "spins": "parallel", "J_meV": 1.1}, {"pair": "Mn1–Mn3", "distance_Å": 5.8, "neighbours": 4, "spins": "opposed", "J_meV": -0.45}]}, "structure": {"cell": {"a": 5.716, "b": 13.167, "c": 20.071}, "sites": [["Ba", "8f", 0, 0.0838, 0.322], ["Ba", "8f", 0, 0.1239, 0.8363], ["Ba", "8f", 0, 0.1452, 0.5222], ["Mn", "4a", 0, 0, 0], ["Mn", "8f", 0, 0.121, 0.0928], ["Mn", "8f", 0, 0.2543, 0.6885], ["O", "8e", 0.25, 0.2399, 0.25], ["O", "8f", 0, 0.0891, 0.1841], ["O", "8f", 0, 0.1169, 0.684], ["O", "8f", 0, 0.1451, 0.9984], ["O", "16g", 0.2164, 0.2241, 0.1151], ["O", "16g", 0.2232, 0.0183, 0.069]], "relaxed_in": "r²SCAN+U (U = 1.7 eV on Mn)", "starting_structure": "a measured one from the Crystallography Open Database"}, "ground_state": {"method": "r²SCAN+U", "program": "dft", "energy_above_hull_meV_per_atom": 0, "magnetic_order": "antiferromagnetic"}, "notes_on_the_results": {"notes": ["In this calculation it is an insulator. The moment on O3 (0.10 μB) counts as induced, and not as a spin. Induced moments are by Hirshfeld's partitioning.", "All of one atom's couplings add up to: Mn1 +115, Mn2 +74.9, Mn3 +48.0 meV. In such a sum each counts as positive where it favours this order. The model fades them out between 7 and 14 Å, and each sum is of the faded ones, though the chief couplings are given whole. In the model, parallel spins lie 72 meV per spin above this order, with the structure held.", "In the model this order is stable against every small turn, so no spiral, canting or other order lies lower.", "In a classical Monte Carlo (UppASD) it orders at 63 K, against 324 K in mean field. Many other orders have almost the same energy, and the order in which the simulated sample began may only be frozen in, so the Monte Carlo's figure is an upper bound.", "The response is on a k-mesh of 20 points, with a smearing of 0.05 eV.", "For Cr, Mn, Fe and Ni, r²SCAN's couplings are usually too strong (judging by Alaei et al., arXiv:2504.15764). Classical spins order too low, which partly hides that in the temperature.", "The remaining notes are on the crystal's structure and ground state.", "In rougher runs, whose k-points may differ, another magnetic order has nearly the lowest one's energy, and a gap in r²SCAN+U that is about 0.3 eV narrower."]}, "run_times": {"this_property": ["r²SCAN single point (108 atoms, 12 k-points, spin-polarised, light settings): 52 s on 16 vCPUs (AMD EPYC).", "r²SCAN single point with exchange couplings (108 atoms, 20 k-points, spin-polarised): 24 min on 60 vCPUs (Intel Xeon).", "UppASD, classical Heisenberg Monte Carlo temperature scan with the model's ground state and spin waves (20 spins and 1,452 couplings per cell, supercells of some thousands of spins): 3.1 min on 2 vCPUs (AMD EPYC).", "Together these used 24 vCPU-hours."]}}